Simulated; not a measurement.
{"formula": "Sr2PdZn2", "space_group": "Amm2", "property": "orbital make-up of the electronic states", "method": {"name": "r²SCAN, with Löwdin's projections of the states", "program": "our DFT code", "known_error": "In our tests on 61 crystals, our DFT code and VASP agreed within 0.05 eV on a centre and 1 point on a share nine times in ten, but another choice of orbitals often changes a share by 10 to 60% of itself, and typically moves a centre by 0.1 eV, or by 0.3 for an early metal's d and 0.7 for a metal's p."}, "notes": ["Our DFT code projects the states on free atoms' orbitals, made orthogonal by Löwdin's method, and our own script averages over energy, so counts and shares are approximate.", "A shell's centre is the mean energy of the middle 80% of its filled states, over all its element's atoms, and its marks are the means around their 10% and 90% points. Its count includes its share of the bonds, so a formally empty shell has one too.", "In our tests against measurement (in arXiv:1505.05245 and arXiv:2007.11150), r²SCAN put the d states of Zn and Cd 1.6 to 3.2 eV too high.", "Energies are from the Fermi level, and states are counted down to −12 eV, or −17 for Zn 3d. A shell may have gaps between its marks, so its centre is a mean and needn't be a level. Weight in a distant band can pull a mark far out, and the centre too.", "Densities of states are of both spins, and are converged to about 5%, except beside narrow peaks and in dips. Those at the Fermi level are averaged over about 0.1 eV, so beside a steep edge they take in its tail.", "The empty d shell of Sr is projected on for the shares, and not for the counts.", "The d shell of Sr is wide enough to take in part of the neighbours' states, so its weight at the Fermi level can be too high."], "caution": "Some of these results are doubtful; see the notes after them.", "values": {"filled_shells": {"Pd 4d": {"electrons_per_atom": 9.7, "centre_eV": -2.96, "lower_mark_eV": -3.7, "upper_mark_eV": -2.4}, "Zn 3d": {"electrons_per_atom": 10.0, "centre_eV": -7.37, "lower_mark_eV": -7.6, "upper_mark_eV": -7.2}}, "states_at_the_fermi_level_per_eV_per_atom": 0.51, "mean_states_per_eV_per_atom_in_ranges_from_the_fermi_level": {"−1.5 to 0 eV": 0.41, "−0.3 to 0 eV": 0.49, "0 to 0.3 eV": 0.58, "0 to 1.5 eV": 0.67}, "shares_at_the_fermi_level_percent": {"Sr 4d": 52, "Pd 4d": 5, "the rest": 43}, "states_at_the_fermi_level_per_eV_per_atom_of_its_element": {"Sr 4d": 0.66, "Pd 4d": 0.13, "Zn 3d": 0.006}}, "structure": {"cell": {"a": 4.328, "b": 4.283, "c": 13.978}, "sites": [["Sr", "2a", 0, 0, 0], ["Sr", "2a", 0, 0, 0.2581], ["Pd", "2b", 0.5, 0, 0.4338], ["Zn", "2b", 0.5, 0, 0.6251], ["Zn", "2b", 0.5, 0, 0.8246]], "relaxed_in": "r²SCAN", "starting_structure": "a calculated one from the Alexandria database"}, "ground_state": {"method": "r²SCAN", "program": "our DFT code", "energy_above_hull_meV_per_atom": 50, "magnetic_order": "none"}, "notes_on_the_results": {"notes": ["Within 1.5 eV of the Fermi level the density of states, per eV and atom and averaged over about 0.1 eV, is highest (0.75) at +1.30 eV. Within 1.5 eV of the Fermi level it is lowest (0.32) at −1.10 eV.", "The rest of the states lies in shells that aren't named, such as most elements' outer s, or in no orbital, as between the atoms. At the Fermi level it is so large that the named shells are a poor description. Most metals' empty p shells aren't projected on, so their neighbours' counts and shares take in part of that weight.", "The remaining notes are on the crystal's structure and ground state.", "Another structure of this formula, one from Alexandria in space group C2/m, lies 41 meV per atom below the crystal."]}, "run_times": {"this_property": ["Our DFT code, r²SCAN single point with density of states, 2 runs (5 atoms, 648 k-points, 3,840-point k-mesh for the density of states): 28 s each on 16 vCPUs (AMD EPYC).", "Of these, the runs added for the analysis of the shells (methods run: r²SCAN) used 7.5 vCPU-minutes.", "Of these, the runs added for the analysis of the Fermi level (methods run: r²SCAN) used 7.5 vCPU-minutes.", "A calculation may also rest on runs that weren't added for it."]}}